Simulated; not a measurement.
{"formula": "Cu4Ge3SiO12", "space_group": "Pmm2", "property": "magnetic ordering temperature, exchange couplings and magnons", "method": {"name": "r²SCAN+U+rVV10 (U = 3 eV on Cu) fit to collinear orders' energies, with a classical Monte Carlo", "program": "The DFT code and UppASD 6.0.2", "known_error": "Our tests had too few crystals with such spins to give its error."}, "notes": ["These values belong to the calculated collinear order, which may well not be the real one, and another order would have others.", "The couplings are from the energies of collinear orders, with the relaxed crystal held. 36 runs were made, in cells of up to 60 atoms. The k-meshes have 48 to 120 points.", "Without a U, this fit gave KCuF₃ five times its measured temperature, so with spins on Cu its temperatures may be far too high.", "The model leaves out anisotropy, which can hold a collinear order against a small gain.", "The Curie–Weiss temperature is much rougher than an ordering temperature, and can have the wrong sign where couplings compete.", "A coupling's neighbours are the number of such pairs that an atom of its first site has, on average.", "With the same couplings, quantum spins S would have mean-field and Curie–Weiss temperatures (S + 1)/S times as large as these classical ones.", "With a U the couplings and magnons may still be too strong. Classical spins order too low, which can hide that in the temperature.", "An element's sites are numbered as they come in the structure.", "The remaining notes are on the crystal's structure and ground state.", "In our tests on ten oxides and oxychlorides of divalent Cu, the gap in r²SCAN with a U missed measured ones by 0.4 eV on average, and was from 1.0 too narrow to 0.4 too wide.", "r²SCAN+U+rVV10 can choose the wrong magnetic order, or give one to a crystal that really has none."], "values": {"neel_temperature_K": null, "mean_field_temperature_K": null, "curie_weiss_temperature_K": -49, "model_keeps_the_order": false, "magnon_bandwidth_meV": null, "mean_spins_with_what_they_induce_μB": {"Cu1": 1.0, "Cu2": 1.0}, "chief_couplings": [{"pair": "Cu1–Cu1", "distance_Å": 2.92, "neighbours": 2, "spins": "opposed", "J_meV": -5.59}, {"pair": "Cu1–Cu1", "distance_Å": 4.15, "neighbours": 1, "spins": "opposed", "J_meV": -0.79}, {"pair": "Cu1–Cu1", "distance_Å": 4.78, "neighbours": 2, "spins": "parallel", "J_meV": -0.02}, {"pair": "Cu1–Cu1", "distance_Å": 5.07, "neighbours": 2, "spins": "parallel", "J_meV": 0.03}, {"pair": "Cu1–Cu1", "distance_Å": 5.6, "neighbours": 4, "spins": "opposed", "J_meV": 0.04}, {"pair": "Cu1–Cu1", "distance_Å": 5.83, "neighbours": 2, "spins": "parallel", "J_meV": -1.93}, {"pair": "Cu1–Cu1", "distance_Å": 6.97, "neighbours": 4, "spins": "parallel", "J_meV": 0.07}, {"pair": "Cu2–Cu2", "distance_Å": 2.92, "neighbours": 2, "spins": "opposed", "J_meV": -3.2}, {"pair": "Cu2–Cu2", "distance_Å": 4.08, "neighbours": 1, "spins": "opposed", "J_meV": -0.67}, {"pair": "Cu2–Cu2", "distance_Å": 4.78, "neighbours": 2, "spins": "parallel", "J_meV": 0.01}, {"pair": "Cu2–Cu2", "distance_Å": 5.02, "neighbours": 2, "spins": "parallel", "J_meV": -0.03}, {"pair": "Cu2–Cu2", "distance_Å": 5.6, "neighbours": 4, "spins": "opposed", "J_meV": 0.02}, {"pair": "Cu2–Cu2", "distance_Å": 5.83, "neighbours": 2, "spins": "parallel", "J_meV": -1.15}, {"pair": "Cu2–Cu2", "distance_Å": 6.93, "neighbours": 4, "spins": "parallel", "J_meV": 0.04}, {"pair": "Cu2–Cu2", "distance_Å": 7.12, "neighbours": 2, "spins": "opposed", "J_meV": -0.01}, {"pair": "Cu1–Cu2", "distance_Å": 4.16, "neighbours": 1, "spins": "opposed", "J_meV": -0.79}, {"pair": "Cu1–Cu2", "distance_Å": 5.08, "neighbours": 2, "spins": "parallel", "J_meV": 0.03}, {"pair": "Cu1–Cu2", "distance_Å": 6.35, "neighbours": 1, "spins": "opposed", "J_meV": 0.01}, {"pair": "Cu1–Cu2", "distance_Å": 6.96, "neighbours": 2, "spins": "parallel", "J_meV": 0.07}, {"pair": "Cu1–Cu2", "distance_Å": 6.99, "neighbours": 2, "spins": "parallel", "J_meV": 0.06}]}, "structure": {"cell": {"a": 2.917, "b": 16.552, "c": 4.78}, "sites": [["Cu", "2g", 0, 0.1253, 0], ["Cu", "2g", 0, 0.3766, 0.0042], ["Ge", "1c", 0.5, 0, 0.4374], ["Ge", "2h", 0.5, 0.2513, 0.5655], ["Si", "1d", 0.5, 0.5, 0.4165], ["O", "1a", 0, 0, 0.6494], ["O", "1b", 0, 0.5, 0.5904], ["O", "2g", 0, 0.2519, 0.3532], ["O", "2h", 0.5, 0.0856, 0.2254], ["O", "2h", 0.5, 0.1651, 0.7745], ["O", "2h", 0.5, 0.3362, 0.7798], ["O", "2h", 0.5, 0.4194, 0.2236]], "relaxed_in": "r²SCAN+U+rVV10 (U = 3 eV on Cu)", "starting_structure": "a calculated one from the Materials Project"}, "ground_state": {"method": "r²SCAN+U+rVV10", "program": "dft", "energy_above_hull_meV_per_atom": 46, "magnetic_order": "antiferromagnetic"}, "notes_on_the_results": {"notes": ["They are fitted to E = −Σ J e·e over pairs of unit vectors, so a positive J favours parallel spins. There are 25 couplings, out to 7.2 Å, which take in those of longer bonds. Of the couplings, 5 are too small to tell from none, and taken as none. The fit misses the energies by 0.01 meV per spin, where those energies span 10 meV per spin.", "All of one atom's couplings add up to: Cu1 +9.35, Cu2 +5.94 meV. In such a sum each counts as positive where it favours this order. In the model, parallel spins lie 10 meV per spin above this order, with the structure held.", "Cooled in UppASD, the model ends in a spiral or canted state, 0.19 meV per spin below this order. That gain is 4.8% of the cooled state's energy. In that state the Cu1–Cu1 pairs at 2.92 Å that are opposed in this order have a mean cosine of −0.75, and the Cu1–Cu1 pairs at 5.83 Å that are parallel in this order have a mean cosine of +0.12.", "In a classical Monte Carlo (UppASD) the cooled state orders at 9.5 K, against 35 K in mean field. Since that state isn't the collinear order that was calculated, neither of its temperatures is given as a value."]}, "run_times": {"this_property": ["r²SCAN+U+rVV10 single point, 36 runs (spin-polarised): from 34 s (20 atoms, 120 k-points) to 15 min (60 atoms, 48 k-points) on 16 vCPUs (Intel Xeon), summing to 1.7 h.", "UppASD, classical Heisenberg Monte Carlo temperature scan with the model's ground state (8 spins and 104 couplings per cell, supercells of some thousands of spins): 36 s on 16 vCPUs (AMD EPYC).", "Together these used 28 vCPU-hours."]}}